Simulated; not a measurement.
{"formula": "C5H11CoNO7S", "space_group": "P2_1", "property": "band gap", "method": {"name": "HSE06, without phonons or spin–orbit coupling", "program": "dft", "known_error": "In our tests on 44 magnetic insulators of 3d metals, HSE06 missed the measured gap, mostly an edge of absorption, by 0.7 eV on average, and was usually too wide."}, "notes": ["The least direct gap is taken within one spin.", "Excitations within a partly filled d shell can absorb light far below this gap.", "Coordinates of k are in the reciprocal axes of the conventional cell.", "The remaining notes are on the crystal's structure and ground state.", "r²SCAN+rVV10 can choose the wrong magnetic order, or give one to a crystal that really has none."], "caution": "The crystal's structure or ground state is in some doubt; see the notes after the results.", "values": {"band_gap_eV": 4.76, "gap_type": "between opposite spins", "valence_top_at": "zone-boundary point k = (0, 0, 0.5)", "conduction_bottom_at": "zone-boundary point k = (0, 0, 0.5)", "least_direct_gap_eV": 4.79, "least_direct_gap_at": "zone-boundary point k = (0.5, 0, 0)"}, "structure": {"cell": {"a": 5.178, "b": 9.645, "c": 9.56, "beta": 103.63}, "sites": [["N", "2a", 0.1662, -0.0008, 0.229], ["H", "2a", 0.0626, 0.7061, 0.1552], ["H", "2a", 0.0244, 0.9828, 0.0056], ["H", "2a", 0.2186, 0.3472, 0.2452], ["H", "2a", 0.2618, 0.1122, 0.7122], ["H", "2a", 0.3245, 0.9509, 0.2028], ["H", "2a", 0.2688, 0.6459, 0.284], ["H", "2a", 0.3852, 0.2442, 0.1383], ["H", "2a", 0.3854, 0.9349, 0.6026], ["H", "2a", 0.4704, 0.1157, 0.3604], ["H", "2a", 0.4576, 0.34, 0.4874], ["H", "2a", 0.5362, 0.5329, 0.1696], ["Co", "2a", 0.019, 0.8684, 0.3714], ["C", "2a", 0.0419, 0.5232, 0.9019], ["C", "2a", 0.1097, 0.1571, 0.4239], ["C", "2a", 0.2273, 0.2458, 0.1963], ["C", "2a", 0.2601, 0.1284, 0.3065], ["C", "2a", 0.3107, 0.4598, 0.8983], ["O", "2a", 0.0473, 0.5685, 0.5487], ["O", "2a", 0.1652, 0.2718, 0.4897], ["O", "2a", 0.0883, 0.6856, 0.258], ["O", "2a", 0.3246, 0.3864, 0.7903], ["O", "2a", 0.3643, 0.8677, 0.5228], ["O", "2a", 0.4285, 0.0615, 0.7279], ["O", "2a", 0.5036, 0.4865, 1.0003], ["S", "2a", 0.0944, 0.7118, 0.9231]], "relaxed_in": "r²SCAN+rVV10", "starting_structure": "a measured one from the Crystallography Open Database"}, "ground_state": {"method": "r²SCAN+rVV10", "program": "dft", "energy_above_hull_meV_per_atom": 138, "band_gap_eV": 1.72, "magnetic_order": "ferromagnetic", "kind_of_order_is_decided_in_this_method": false}, "notes_on_the_results": {"notes": ["The valence top is in the majority spin, and the conduction bottom in the other.", "The remaining notes are on the crystal's structure and ground state.", "The crystal's relaxation moved far from the starting structure.", "Its volume ends 6% smaller than in the measured structure from which it began. The calculation leaves out thermal and zero-point expansion.", "The magnetic order is undecided, since the lowest states are too close to rank with confidence."]}, "run_times": {"this_property": ["HSE06 single point with band energies (52 atoms, 20 k-points, bands at 6 k-points, spin-polarised): 3.0 min on 16 vCPUs (AMD EPYC)."]}}